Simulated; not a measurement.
{"formula": "CaAu4Al8Si", "space_group": "P4mm", "property": "Mössbauer parameters", "of": {"nucleus": "197Au"}, "method": {"name": "r²SCAN", "program": "dft", "known_error": "Those of linear gold(I) were 11 to 38% too small, and those of square-planar gold(III) up to 1.9 mm/s off, most of all where the measured one is near zero."}, "notes": ["Spin–orbit coupling is left out, which can move the gradients at and beside Au. In our tests it moved some heavy elements' by next to nothing, and Bi's in Bi₂Se₃ by over half.", "The line was fitted to shifts from −1.47 to +2.45 mm/s, so one outside that range may be further off."], "caution": "Some of these results are doubtful; see the notes after them.", "values": {"sites": {"Au1": {"isomer_shift_mm_per_s": null, "quadrupole_splitting_mm_per_s": 0.77, "Vzz_1e21_V_per_m2": 7.23, "asymmetry": 0, "Vzz_axis": "along c"}, "Au2": {"isomer_shift_mm_per_s": null, "quadrupole_splitting_mm_per_s": 0.73, "Vzz_1e21_V_per_m2": 6.87, "asymmetry": 0, "Vzz_axis": "along c"}, "Au3": {"isomer_shift_mm_per_s": null, "quadrupole_splitting_mm_per_s": -0.56, "Vzz_1e21_V_per_m2": -5.28, "asymmetry": 0, "Vzz_axis": "along c"}, "Au4": {"isomer_shift_mm_per_s": null, "quadrupole_splitting_mm_per_s": -1.51, "Vzz_1e21_V_per_m2": -14.2, "asymmetry": 0, "Vzz_axis": "along c (towards a neighbouring Si)"}}}, "structure": {"cell": {"a": 4.229, "c": 14.501}, "sites": [["Ca", "1a", 0, 0, 0], ["Au", "1a", 0, 0, 0.2881], ["Au", "1a", 0, 0, 0.7046], ["Au", "1b", 0.5, 0.5, 0.4966], ["Au", "1b", 0.5, 0.5, 0.9128], ["Al", "2c", 0.5, 0, 0.1878], ["Al", "2c", 0.5, 0, 0.3927], ["Al", "2c", 0.5, 0, 0.6021], ["Al", "2c", 0.5, 0, 0.809], ["Si", "1b", 0.5, 0.5, 0.0821]], "relaxed_in": "r²SCAN", "starting_structure": "a calculated one, made by putting other elements into a structure from the Materials Project or the Crystallography Open Database and relaxing it with the learned potential PET-OMat"}, "ground_state": {"method": "r²SCAN", "program": "dft", "energy_above_hull_meV_per_atom": 13, "magnetic_order": "none"}, "notes_on_the_results": {"notes": ["The parameters are for atoms at rest. Velocities are for the γ ray of 77.3 keV. The splitting has the sign of eQVzz, for the ground level's tabulated quadrupole moment Q of +547 mb (Stone, IAEA, INDC(NDS)-0833, 2021). A site's number counts its element's sites in the structure's order.", "At Au1 the isomer shift comes out as +5.63 mm/s.", "At Au2 the isomer shift comes out as +5.77 mm/s.", "At Au2, a coarser mesh of k-points changes the quadrupole splitting by 0.06 mm/s.", "At Au3 the isomer shift comes out as +5.71 mm/s.", "At Au3, a coarser mesh of k-points changes the quadrupole splitting by 0.06 mm/s.", "At Au4 the isomer shift comes out as +5.05 mm/s.", "By Löwdin's projections in the DFT code, Au1's d orbitals hold 9.48 electrons, and dxy + dx²−y² − (dxz + dyz)/2 − dz² is −0.01, with z along the axis of Vzz; Au2's d orbitals hold 9.49 electrons, and dxy + dx²−y² − (dxz + dyz)/2 − dz² is −0.01, with z along the axis of Vzz; Au4's d orbitals hold 9.56 electrons, and dxy + dx²−y² − (dxz + dyz)/2 − dz² is +0.04, with z along the axis of Vzz. These counts move charge from anions to cations, so they compare only between sites with like neighbours, and to about 0.03 electron. A positive imbalance makes Vzz more positive, but uneven p orbitals, which aren't counted, often outweigh it.", "The isomer shift is against a source in Pt, from the density at the nucleus by a straight line that is fitted to the measured shifts of 12 sites. It misses those by nearly a fifth of their range, so the shift isn't given as a value.", "The remaining notes are on the crystal's structure and ground state.", "The crystal lies 13 meV per atom above another structure of this formula, one built by analogy with a form of SmAu₄Al₈Si, in space group I4/mmm."]}, "run_times": {"this_property": ["r²SCAN single point with electric field gradients (14 atoms, 726 k-points): 87 s on 4 vCPUs (Intel Xeon).", "r²SCAN single point with electric field gradients on a coarser k-mesh as a check (14 atoms, 392 k-points): 48 s on 4 vCPUs (Intel Xeon).", "r²SCAN single point (14 atoms, 392 k-points): 52 s on 4 vCPUs (AMD EPYC).", "Together these used 12 vCPU-minutes."]}}